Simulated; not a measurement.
{"formula": "Tl2NpSnS4", "space_group": "P2/m", "property": "Bader charges", "method": {"name": "r²SCAN+rVV10, with Bader's analysis of the density", "program": "our DFT code", "known_error": "In our tests on over 100 crystals, our DFT code's and VASP's mean charges of an element differed by 0.01 e in the median, and by about 0.3 e at most, in perchlorates, where our DFT code's match a calculation with all the electrons."}, "notes": ["Sites are numbered by element in the order of the structure's list, and are given only where an element's atoms differ by 0.05 e or more.", "A Bader charge is not an oxidation state: in a salt it's usually smaller, and in an alloy it also counts how the atoms share the space.", "Our own script averages the atoms' charges, and gives any maximum of the density on a bond between two like atoms of a non-metal or metalloid to those atoms.", "The values leave out spin–orbit coupling.", "The remaining notes are on the crystal's structure and ground state.", "A partly filled 5f shell has several states in r²SCAN, and a calculation can end in one that is up to 0.1 eV per atom above the lowest, with another gap and another ranking of the magnetic orders.", "The ground state's moments on neptunium are the spins alone, without the orbital moments that spin–orbit coupling brings. The real moments on neptunium, and their order, may be quite different, or they may vanish.", "r²SCAN puts the filled 5f levels of neptunium too high and the empty ones too low, so the real gap may be much wider than r²SCAN's.", "r²SCAN+rVV10 can choose the wrong magnetic order, or give one to a crystal that really has none."], "structure": {"cell": {"a": 7.178, "b": 4.073, "c": 7.619, "beta": 107.32}, "sites": [["Tl", "1a", 0, 0, 0], ["Tl", "1e", 0.5, 0.5, 0], ["Np", "1f", 0, 0.5, 0.5], ["Sn", "1g", 0.5, 0, 0.5], ["S", "2m", 0.2213, 0, 0.7001], ["S", "2n", 0.2454, 0.5, 0.298]], "relaxed_in": "r²SCAN+rVV10", "starting_structure": "a calculated one from the Alexandria database"}, "values": {"mean_charges_e": {"Tl": 0.6, "Np": 1.99, "Sn": 1.11, "S": -1.07}, "charges_of_unlike_sites_e": {"Tl1": 0.57, "Tl2": 0.63, "S1": -1.1, "S2": -1.05}, "mean_basin_volumes_Å3": {"Tl": 30.2, "Np": 19.6, "Sn": 21.8, "S": 27.7}}, "ground_state": {"method": "r²SCAN+rVV10", "program": "our DFT code", "energy_above_hull_meV_per_atom": 36, "magnetic_order": "antiferromagnetic"}, "run_times": {"this_property": ["Our DFT code, r²SCAN+rVV10 single point with Bader charges (16 atoms, 100 k-points, spin-polarised): 79 s on 16 vCPUs (Intel Xeon)."]}}